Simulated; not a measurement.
{"formula": "TlAgB2Br8", "space_group": "R-3", "property": "Bader charges", "method": {"name": "r²SCAN+rVV10, with Bader's analysis of the density", "program": "our DFT code", "known_error": "In our tests on over 100 crystals, our DFT code's and VASP's mean charges of an element differed by 0.01 e in the median, and by about 0.3 e at most, in perchlorates, where our DFT code's match a calculation with all the electrons."}, "notes": ["A Bader charge is not an oxidation state: in a salt it's usually smaller, and in an alloy it also counts how the atoms share the space.", "Our own script averages the atoms' charges, and gives any maximum of the density on a bond between two like atoms of a non-metal or metalloid to those atoms.", "The values leave out spin–orbit coupling.", "The remaining notes are on the crystal's structure and ground state.", "r²SCAN+rVV10 puts Cu's and Ag's filled d levels too high, so such a compound's gap is typically 1 to 2 eV too narrow, and can close.", "With spin–orbit coupling a gap in r²SCAN+rVV10 is usually too narrow, so it needn't be nearer the real one than the gap without."], "structure": {"cell": {"a": 6.323, "c": 27.43}, "sites": [["Tl", "3a", 0, 0, 0], ["Ag", "3b", 0, 0, 0.5], ["B", "6c", 0, 0, 0.2531], ["Br", "6c", 0, 0, 0.3263], ["Br", "18f", 0.0218, 0.3141, 0.7711]], "relaxed_in": "r²SCAN+rVV10", "starting_structure": "a calculated one from the Alexandria database"}, "values": {"mean_charges_e": {"Tl": 0.75, "Ag": 0.56, "B": 1.5, "Br": -0.54}, "mean_basin_volumes_Å3": {"Tl": 31.1, "Ag": 20.4, "B": 4.5, "Br": 32.0}}, "ground_state": {"method": "r²SCAN+rVV10", "program": "our DFT code", "energy_above_hull_meV_per_atom": 10, "magnetic_order": "none"}, "run_times": {"this_property": ["Our DFT code, r²SCAN+rVV10 single point with Bader charges (12 atoms, 196 k-points): 6 s on 16 vCPUs (AMD EPYC)."]}}